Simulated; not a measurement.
{"formula": "Pu2O5", "space_group": "C2/c", "property": "orbital make-up of the electronic states", "method": {"name": "r²SCAN+U (U = 1 eV on Pu), with Löwdin's projections of the states", "program": "dft", "known_error": "We haven't tested it with a U on an f shell, and without a U another choice of orbitals often changes a share by 10 to 60% of itself, and typically moves a centre by 0.1 eV, or by 0.3 for an early metal's d and 0.7 for a metal's p."}, "notes": ["The DFT code projects the states on free atoms' orbitals, made orthogonal by Löwdin's method, and our own script averages over energy, so counts and shares are approximate.", "A shell's centre is the mean energy of the middle 80% of its filled states, over all its element's atoms, and its marks are the means around their 10% and 90% points. Its count includes its share of the bonds, so a formally empty shell has one too.", "What a shell has below the lowest energy that is counted, as in the 2s bands of N, O and F, is left out, so its count can be short.", "Energies are from the valence-band top, and states are counted down to −12 eV. A shell may have gaps between its marks, so its centre is a mean and needn't be a level. Weight in a distant band can pull a mark far out, and the centre too.", "The U lowers the filled states of the shell that it acts on and raises the empty ones, so these figures depend on its size.", "In reality the 5f states of Pu are much changed by spin–orbit coupling and by correlation, which are left out, so their figures are only a rough guide.", "The shares of the highest filled and the lowest empty state are means over any states that are degenerate with them. Those within 0.3 eV can differ, since a flatter band nearby can outweigh that state.", "The rest of the states lies in shells that aren't named, such as most elements' outer s, or in no orbital, as between the atoms. Most metals' empty p shells aren't projected on, so their neighbours' counts and shares take in part of that weight.", "The d shell of Pu is wide enough to take in part of the neighbours' states, so its weight in the filled states can be too high.", "The remaining notes are on the crystal's structure and ground state.", "r²SCAN+U can choose the wrong magnetic order, or give one to a crystal that really has none."], "caution": "The crystal's structure or ground state is in some doubt; see the notes after the results.", "values": {"filled_shells": {"Pu 6d": {"electrons_per_atom": 1.4, "centre_eV": -3.92, "lower_mark_eV": -5.0, "upper_mark_eV": -2.4}, "Pu 5f": {"electrons_per_atom": 4.9, "centre_eV": -1.61, "lower_mark_eV": -3.6, "upper_mark_eV": -0.6}, "O 2p": {"electrons_per_atom": 4.4, "centre_eV": -3.24, "lower_mark_eV": -4.7, "upper_mark_eV": -1.9}}, "shares_within_0.3_eV_of_the_valence_band_top_percent": {"Pu 5f": 65, "O 2p": 29, "Pu 6d": 2, "the rest": 4}, "shares_within_0.3_eV_of_the_conduction_band_bottom_percent": {"Pu 5f": 83, "O 2p": 13, "Pu 6d": 1, "the rest": 3}, "shares_of_the_highest_filled_state_percent": {"Pu 5f": 62, "O 2p": 32, "Pu 6d": 2, "the rest": 4}, "shares_of_the_lowest_empty_state_percent": {"Pu 5f": 81, "O 2p": 13, "the rest": 5}}, "structure": {"cell": {"a": 9.28, "b": 6.547, "c": 8.208, "beta": 115.41}, "sites": [["Pu", "4a", 0, 0, 0], ["Pu", "4e", 0, 0.4575, 0.25], ["O", "4e", 0, 0.0926, 0.25], ["O", "8f", 0.0105, 0.2938, 0.9711], ["O", "8f", 0.2191, 0.4615, 0.3551]], "relaxed_in": "r²SCAN+U (U = 1 eV on Pu)", "starting_structure": "a guess, made by putting other elements into another crystal's structure, and relaxing or resizing it with learned potentials"}, "ground_state": {"method": "r²SCAN+U", "program": "dft", "energy_above_hull_meV_per_atom": 89, "magnetic_order": "antiferromagnetic"}, "notes_on_the_results": {"notes": ["The remaining notes are on the crystal's structure and ground state.", "The ground state's moments on plutonium are the spins alone, without the orbital moments that spin–orbit coupling brings. The real moments on plutonium, and their order, may be quite different, or they may vanish.", "The electrons with a U may settle in several states, and this is the lowest that a search found in this cell."]}, "run_times": {"this_property": ["r²SCAN+U single point with density of states (28 atoms, 60 k-points, 528-point k-mesh for the density of states, spin-polarised): 10 min on 16 vCPUs (Intel Xeon)."]}}